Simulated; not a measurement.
{"series": "Substitution in water of O[B-:1](O)(O)[OH:2], with 3 further water molecules", "what_changes": "the etchant", "about": "These values are gathered from the members' own records, and the series may have further members that aren't given here. A pair of members is compared in the methods that have both. The methods disagree on it if two put it in opposite orders, each by more than any stated margin, and it's otherwise too close to tell if one is within that margin. Signs are counted likewise. A percentage is null where the mean size is within the margin. Agreement between methods doesn't show that they're right.", "quantities": [{"quantity": "the free-energy barrier at 25 °C, in kJ/mol, as the largest rise from the separate reactants, their complex or an intermediate", "methods_and_checks": ["Each cluster is a free molecule, whose name gives the bond that breaks after a dash, or as atoms 1 and 2 of its SMILES, and one step's rate isn't a film's etch rate. The functionals' values are def2-TZVPD single points by PySCF 2.15.1, in SMD water unless another continuum is named, on B3LYP-D4's structures, which a learned potential proposed, and with B3LYP-D4's vibrations. Any CCSD(T) is Psi4 1.11's DLPNO, with MP2's correction to the basis limit and ωB97M-V's solvation. The separate reactants are the cluster alone, and the etchant with its waters, each at 1 mol/L but for water, which is pure. Every method's barrier is along the path whose top is the lowest found by ωB97M-V, though it may start from a minimum beside that path, and every method's highest free energy is on that same path, which needn't be the lowest by the other methods. These calculations missed their check against measurements. ωB97M-V's barriers are 13 kJ/mol (17%) off on average for molecules in water, and order 49 of 53 clearly different pairs rightly, but its differences are about as far off as the measured ones are large. Against films' etch rates it's 27 kJ/mol (30%) off for Si, Ge and their compounds, and 44 (54%) too low for metals' oxides. It orders only 24 of 35 clear pairs of films rightly, and wrongly makes nitride faster than silica in dilute HF, and Ge slower than Si in H₂O₂."], "members": [{"member": "HF", "note": "Dissociative.", "ωB97M-V": 25.4, "PBE0-D3(BJ)": 34.7, "r²SCAN-D4": 30.9, "LC-ωPBE-D3(BJ)": 29.1, "CCSD(T)": 27.0, "ωB97M-V in C-PCM": 31.1}, {"member": "H₂O₂, keeping its O–O bond", "note": "Dissociative.", "ωB97M-V": 48.4, "PBE0-D3(BJ)": 44.0, "r²SCAN-D4": 38.2, "LC-ωPBE-D3(BJ)": 57.0, "CCSD(T)": 55.0, "ωB97M-V in C-PCM": 45.2}], "agreement": {"margin": 4.0, "all methods": {"on_each_member's_sign": {"agree": 2, "disagree": 0}, "on_each_pair's_order": {"agree": 1, "disagree": 0}}, "PBE0-D3(BJ) against ωB97M-V": {"on_each_member's_sign": {"agree": 2, "disagree": 0}, "on_each_pair's_order": {"agree": 1, "disagree": 0}, "mean_difference": 2.45, "mean_absolute_difference_as_percent_of_the_mean_size": 18.6, "mean_absolute_difference_in_changes_between_members_as_percent_of_their_mean_size": 59.6}, "r²SCAN-D4 against ωB97M-V": {"on_each_member's_sign": {"agree": 2, "disagree": 0}, "on_each_pair's_order": {"agree": 1, "disagree": 0}, "mean_difference": -2.35, "mean_absolute_difference_as_percent_of_the_mean_size": 21.3, "mean_absolute_difference_in_changes_between_members_as_percent_of_their_mean_size": 68.3}, "LC-ωPBE-D3(BJ) against ωB97M-V": {"on_each_member's_sign": {"agree": 2, "disagree": 0}, "on_each_pair's_order": {"agree": 1, "disagree": 0}, "mean_difference": 6.15, "mean_absolute_difference_as_percent_of_the_mean_size": 16.7, "mean_absolute_difference_in_changes_between_members_as_percent_of_their_mean_size": 21.3}, "CCSD(T) against ωB97M-V": {"on_each_member's_sign": {"agree": 2, "disagree": 0}, "on_each_pair's_order": {"agree": 1, "disagree": 0}, "mean_difference": 4.1, "mean_absolute_difference_as_percent_of_the_mean_size": 11.1, "mean_absolute_difference_in_changes_between_members_as_percent_of_their_mean_size": 21.7}, "ωB97M-V in C-PCM against ωB97M-V": {"on_each_member's_sign": {"agree": 2, "disagree": 0}, "on_each_pair's_order": {"agree": 1, "disagree": 0}, "mean_difference": 1.25, "mean_absolute_difference_as_percent_of_the_mean_size": 12.1, "mean_absolute_difference_in_changes_between_members_as_percent_of_their_mean_size": 38.7}}}, {"quantity": "the path's highest free energy above the separate reactants at 25 °C, in kJ/mol", "methods_and_checks": ["Each cluster is a free molecule, whose name gives the bond that breaks after a dash, or as atoms 1 and 2 of its SMILES, and one step's rate isn't a film's etch rate. The functionals' values are def2-TZVPD single points by PySCF 2.15.1, in SMD water unless another continuum is named, on B3LYP-D4's structures, which a learned potential proposed, and with B3LYP-D4's vibrations. Any CCSD(T) is Psi4 1.11's DLPNO, with MP2's correction to the basis limit and ωB97M-V's solvation. The separate reactants are the cluster alone, and the etchant with its waters, each at 1 mol/L but for water, which is pure. Every method's barrier is along the path whose top is the lowest found by ωB97M-V, though it may start from a minimum beside that path, and every method's highest free energy is on that same path, which needn't be the lowest by the other methods. These calculations missed their check against measurements. ωB97M-V's barriers are 13 kJ/mol (17%) off on average for molecules in water, and order 49 of 53 clearly different pairs rightly, but its differences are about as far off as the measured ones are large. Against films' etch rates it's 27 kJ/mol (30%) off for Si, Ge and their compounds, and 44 (54%) too low for metals' oxides. It orders only 24 of 35 clear pairs of films rightly, and wrongly makes nitride faster than silica in dilute HF, and Ge slower than Si in H₂O₂."], "members": [{"member": "HF", "ωB97M-V": 7.5, "PBE0-D3(BJ)": 6.5, "r²SCAN-D4": -0.3, "LC-ωPBE-D3(BJ)": 14.7, "CCSD(T)": 12.6, "ωB97M-V in C-PCM": -9.5}, {"member": "H₂O₂, keeping its O–O bond", "ωB97M-V": 48.4, "PBE0-D3(BJ)": 43.8, "r²SCAN-D4": 31.4, "LC-ωPBE-D3(BJ)": 57.0, "CCSD(T)": 55.0, "ωB97M-V in C-PCM": 30.7}], "agreement": {"margin": 4.0, "all methods": {"on_each_member's_sign": {"agree": 1, "disagree": 1}, "on_each_pair's_order": {"agree": 1, "disagree": 0}}, "PBE0-D3(BJ) against ωB97M-V": {"on_each_member's_sign": {"agree": 2, "disagree": 0}, "on_each_pair's_order": {"agree": 1, "disagree": 0}, "mean_difference": -2.8, "mean_absolute_difference_as_percent_of_the_mean_size": 10.0, "mean_absolute_difference_in_changes_between_members_as_percent_of_their_mean_size": 8.8}, "r²SCAN-D4 against ωB97M-V": {"on_each_member's_sign": {"agree": 1, "disagree": 0, "too_close_to_tell": 1}, "on_each_pair's_order": {"agree": 1, "disagree": 0}, "mean_difference": -12.4, "mean_absolute_difference_as_percent_of_the_mean_size": 44.4, "mean_absolute_difference_in_changes_between_members_as_percent_of_their_mean_size": 22.5}, "LC-ωPBE-D3(BJ) against ωB97M-V": {"on_each_member's_sign": {"agree": 2, "disagree": 0}, "on_each_pair's_order": {"agree": 1, "disagree": 0}, "mean_difference": 7.9, "mean_absolute_difference_as_percent_of_the_mean_size": 28.3, "mean_absolute_difference_in_changes_between_members_as_percent_of_their_mean_size": 3.4}, "CCSD(T) against ωB97M-V": {"on_each_member's_sign": {"agree": 2, "disagree": 0}, "on_each_pair's_order": {"agree": 1, "disagree": 0}, "mean_difference": 5.85, "mean_absolute_difference_as_percent_of_the_mean_size": 20.9, "mean_absolute_difference_in_changes_between_members_as_percent_of_their_mean_size": 3.7}, "ωB97M-V in C-PCM against ωB97M-V": {"on_each_member's_sign": {"agree": 1, "disagree": 1}, "on_each_pair's_order": {"agree": 1, "disagree": 0}, "mean_difference": -17.4, "mean_absolute_difference_as_percent_of_the_mean_size": 62.1, "mean_absolute_difference_in_changes_between_members_as_percent_of_their_mean_size": 1.7}}}, {"quantity": "the free energy of the whole reaction with the neutral reagent, between separate molecules with no explicit water at 25 °C, in kJ/mol", "methods_and_checks": ["Each cluster is a free molecule, whose name gives the bond that breaks after a dash, or as atoms 1 and 2 of its SMILES, and one step's rate isn't a film's etch rate. The functionals' values are def2-TZVPD single points by PySCF 2.15.1, in SMD water unless another continuum is named, on B3LYP-D4's structures, which a learned potential proposed, and with B3LYP-D4's vibrations. Any CCSD(T) is Psi4 1.11's DLPNO, with MP2's correction to the basis limit and ωB97M-V's solvation. The separate reactants are the cluster alone, and the etchant with its waters, each at 1 mol/L but for water, which is pure.", "Against eight measured equilibria, ωB97M-V's net reactions are 28 kJ/mol (109%) too favourable for the four in which HF replaces a borate's OH, and 6 (47%) off on average for the rest.", {"for": ["HF"], "about": "Against the NBS tables (Wagman et al., J. Phys. Chem. Ref. Data 11, Suppl. 2, 1982), ωB97M-V in SMD hydrates a lone HF 14 kJ/mol (43%) too weakly, and a water 4 kJ/mol (16%) too strongly, which by itself makes the side with HF too high."}], "members": [{"member": "HF", "ωB97M-V": -56.5, "PBE0-D3(BJ)": -55.5, "r²SCAN-D4": -58.1, "LC-ωPBE-D3(BJ)": -56.6, "CCSD(T)": -54.9, "ωB97M-V in C-PCM": -60.0}, {"member": "H₂O₂, keeping its O–O bond", "ωB97M-V": -12.8, "PBE0-D3(BJ)": -12.1, "r²SCAN-D4": -16.8, "LC-ωPBE-D3(BJ)": -10.7, "CCSD(T)": -14.7, "ωB97M-V in C-PCM": -16.3}], "agreement": {"margin": 4.0, "all methods": {"on_each_member's_sign": {"agree": 2, "disagree": 0}, "on_each_pair's_order": {"agree": 1, "disagree": 0}}, "PBE0-D3(BJ) against ωB97M-V": {"on_each_member's_sign": {"agree": 2, "disagree": 0}, "on_each_pair's_order": {"agree": 1, "disagree": 0}, "mean_difference": 0.85, "mean_absolute_difference_as_percent_of_the_mean_size": 2.5, "mean_absolute_difference_in_changes_between_members_as_percent_of_their_mean_size": 0.7}, "r²SCAN-D4 against ωB97M-V": {"on_each_member's_sign": {"agree": 2, "disagree": 0}, "on_each_pair's_order": {"agree": 1, "disagree": 0}, "mean_difference": -2.8, "mean_absolute_difference_as_percent_of_the_mean_size": 8.1, "mean_absolute_difference_in_changes_between_members_as_percent_of_their_mean_size": 5.5}, "LC-ωPBE-D3(BJ) against ωB97M-V": {"on_each_member's_sign": {"agree": 2, "disagree": 0}, "on_each_pair's_order": {"agree": 1, "disagree": 0}, "mean_difference": 1.0, "mean_absolute_difference_as_percent_of_the_mean_size": 3.2, "mean_absolute_difference_in_changes_between_members_as_percent_of_their_mean_size": 5.0}, "CCSD(T) against ωB97M-V": {"on_each_member's_sign": {"agree": 2, "disagree": 0}, "on_each_pair's_order": {"agree": 1, "disagree": 0}, "mean_difference": -0.15, "mean_absolute_difference_as_percent_of_the_mean_size": 5.1, "mean_absolute_difference_in_changes_between_members_as_percent_of_their_mean_size": 8.0}, "ωB97M-V in C-PCM against ωB97M-V": {"on_each_member's_sign": {"agree": 2, "disagree": 0}, "on_each_pair's_order": {"agree": 1, "disagree": 0}, "mean_difference": -3.5, "mean_absolute_difference_as_percent_of_the_mean_size": 10.1, "mean_absolute_difference_in_changes_between_members_as_percent_of_their_mean_size": 0.0}}}]}